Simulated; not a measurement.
{"guest": "In", "face": "Ru(10-10)", "about": "In in place of Ru, from the face inwards. That bears on whether it gathers at the face of a growing film of Ru, or is buried in it.", "method": "Plane-wave PAW DFT in VASP 6.6.1, with its usual datasets at 450 eV. rev-vdW-DF2 made the structures, from the proposals of the learned potential PET-MAD. RPBE, BEEF-vdW and r²SCAN+rVV10 are single points on those, with all lengths scaled to each one's own lattice. The face is an ideal one, in a small cell with no other defect, and energies are electronic unless they say otherwise. The slab is Ru60, 10.0 Å thick with its lowest 18 atoms held, in a cell of 0.69 nm² by 23.7 Å. Its k-mesh is 3×3 for structures and 4×4 shifted for energies, which are extrapolated from a Gaussian smearing of 0.2 eV, and have a dipole correction. The slab's runs have no spin, and each state was tested for a magnet from one start in rev-vdW-DF2. Against rev-vdW-DF2's, lengths are +0.9% in RPBE, +0.8% in BEEF-vdW, -0.3% in r²SCAN+rVV10. The guest is counted from InH3 less 3/2 H2, in the gas, and the atom that it replaces from solid Ru.", "search": "One Ru atom was replaced in each of 4 of its planes. At each site, PET-MAD relaxed 32 starts up to 1.5 Å off the site, and DFT the lowest one or two that stayed within 2.4 Å of it and left the other atoms on theirs. Any structure in which whole planes of the film had slid was set aside, even if lower, since these values are for the unfaulted film. The guest may be lower between the atoms, on top of the face, or where a neighbour has filled the site, none of which is sought here, and nor is any barrier.", "known_errors": ["Our check against measurements, mostly quoted ones, had only lone atoms in pure metals, with no halogen and only two on a lattice site. It added the interstitials' zero-point energies. For the deepest H's energy against the enthalpy of solution in the bulk, in 14 cases (H), rev-vdW-DF2 was off by a mean 0.11 eV (24% of their mean size), and by 21% in the changes between them, which met our mark. The first figure is 42% in RPBE, 52% in BEEF-vdW and 23% in r²SCAN+rVV10. For the face's state against the deepest, beside the enthalpy of segregation, in 15 cases (C, S, Si and H), rev-vdW-DF2 was off by a mean 0.29 eV (23% of their mean size), and by 56% in the changes between them, which missed our mark. The first figure is 25% in RPBE, 25% in BEEF-vdW and 30% in r²SCAN+rVV10. Those on a lattice site were off by 0.70 eV (50%) and 0.75 eV (79%), against measurements that we had marked beforehand as weak.", "In random samples, the differences between a case's states and tops moved by a mean 0.01 eV (1% of their mean size) and at most 0.10 eV, in 174 cases, with two more k-points each way in rev-vdW-DF2. Lone atoms' formation energies then moved by a mean 0.01 eV (1% of their mean size) and at most 0.14 eV, in 171 cases. The Bader charges' grid wasn't tested.", "Our DFT code, a second code with its own datasets, differed on the energies between states and tops by a mean 0.02 eV (1% of their mean size) and at most 0.14 eV, in 122 cases, and in r²SCAN+rVV10 by a mean 0.02 eV (1% of their mean size) and at most 0.15 eV, in 122 cases. It didn't repeat the formation energies.", "On lattice sites, a larger slab moved those differences in rev-vdW-DF2 by a mean 0.11 eV (13% of their mean size) and at most 0.53 eV, in 18 cases, and the formation energies by a mean 0.09 eV (5% of their mean size) and at most 0.59 eV, in 20 cases.", "Between the atoms, a larger slab moved those differences in rev-vdW-DF2 by a mean 0.08 eV (4% of their mean size) and at most 0.37 eV, in 9 cases, and the formation energies by a mean 0.05 eV (4% of their mean size) and at most 0.20 eV, in 9 cases.", "With three times the starts, on the same potential, 1 of 119 states and 1 of 15 tops were new or over 0.05 eV lower."], "sites": [{"site_under_the_outermost_atoms_Å": 0.0, "the_guest_lies": "in the site", "formation_energy_eV": {"rev-vdW-DF2": -3.55, "RPBE": -2.95, "BEEF-vdW": -3.34, "r²SCAN+rVV10": -3.63, "range": "0.68 eV, 20% of their mean size", "signs": "agree"}, "energy_over_that_at_4.6_Å_eV": {"rev-vdW-DF2": -2.57, "RPBE": -2.38, "BEEF-vdW": -2.39, "r²SCAN+rVV10": -2.56, "range": "0.19 eV, 8% of their mean size", "signs": "agree"}, "in_rev-vdW-DF2": {"move_off_the_site_Å": 0.53, "height_over_the_clean_face's_outermost_atoms_Å": 0.53, "nearest_neighbours_Å": {"Ru": [2.82, 2.82, 2.82, 2.82, 2.83, 2.84, 3.1, 3.1]}, "bader_charge_e": 0.36, "largest_move_of_a_film_atom_Å": 0.08, "it_and_its_neighbours_Å": "In 0.00 0.00 0.53; Ru -1.34 2.15 -0.69; Ru -1.34 -2.15 -0.69; Ru 1.34 2.15 -0.69; Ru 1.34 -2.15 -0.69; Ru -2.79 0.00 0.02; Ru 2.79 0.00 0.02; Ru -1.35 0.00 -2.26; Ru 1.35 0.00 -2.26"}}, {"site_under_the_outermost_atoms_Å": 0.7, "the_guest_lies": "beside or over the vacancy, rather than in it", "formation_energy_eV": {"rev-vdW-DF2": -2.95, "RPBE": -2.47, "BEEF-vdW": -2.77, "r²SCAN+rVV10": -3.08, "range": "0.61 eV, 22% of their mean size", "signs": "agree"}, "energy_over_that_at_4.6_Å_eV": {"rev-vdW-DF2": -1.98, "RPBE": -1.91, "BEEF-vdW": -1.83, "r²SCAN+rVV10": -2.01, "range": "0.18 eV, 9% of their mean size", "signs": "agree"}, "in_rev-vdW-DF2": {"move_off_the_site_Å": 1.3, "height_over_the_clean_face's_outermost_atoms_Å": 0.61, "nearest_neighbours_Å": {"Ru": [2.7, 2.7, 2.7, 2.7, 3.0, 3.0]}, "bader_charge_e": 0.37, "largest_move_of_a_film_atom_Å": 0.1, "it_and_its_neighbours_Å": "In 0.00 0.00 0.61; Ru -1.40 -2.22 -0.02; Ru -1.40 2.22 -0.02; Ru 1.40 2.22 -0.02; Ru 1.40 -2.22 -0.02; Ru 2.70 0.00 -0.68; Ru -2.70 0.00 -0.68"}}, {"site_under_the_outermost_atoms_Å": 3.0, "the_guest_lies": "in the site", "formation_energy_eV": {"rev-vdW-DF2": -0.83, "RPBE": -0.43, "BEEF-vdW": -0.82, "r²SCAN+rVV10": -0.93, "range": "0.50 eV, 66% of their mean size", "signs": "agree"}, "energy_over_that_at_4.6_Å_eV": {"rev-vdW-DF2": 0.14, "RPBE": 0.13, "BEEF-vdW": 0.12, "r²SCAN+rVV10": 0.14, "range": "0.02 eV, 15% of their mean size", "signs": "agree"}, "in_rev-vdW-DF2": {"move_off_the_site_Å": 0.01, "height_over_the_clean_face's_outermost_atoms_Å": -3.01, "nearest_neighbours_Å": {"Ru": [2.72, 2.72, 2.72, 2.72, 2.73, 2.73, 2.76, 2.76, 2.77, 2.77, 2.8, 2.8]}, "bader_charge_e": 0.56, "largest_move_of_a_film_atom_Å": 0.12, "it_and_its_neighbours_Å": "In 0.00 0.00 -3.01; Ru -1.38 -2.20 -2.19; Ru -1.38 2.20 -2.19; Ru 1.38 -2.20 -2.19; Ru 1.38 2.20 -2.19; Ru 0.00 -2.20 -4.62; Ru 0.00 2.20 -4.62; Ru -1.39 0.00 -5.40; Ru 1.39 0.00 -5.40; Ru -2.77 0.00 -2.97; Ru 2.77 0.00 -2.97; Ru -1.37 0.00 -0.57; Ru 1.37 0.00 -0.57"}}, {"site_under_the_outermost_atoms_Å": 4.6, "the_guest_lies": "in the site", "formation_energy_eV": {"rev-vdW-DF2": -0.98, "RPBE": -0.56, "BEEF-vdW": -0.94, "r²SCAN+rVV10": -1.07, "range": "0.51 eV, 57% of their mean size", "signs": "agree"}, "in_rev-vdW-DF2": {"move_off_the_site_Å": 0.02, "height_over_the_clean_face's_outermost_atoms_Å": -4.57, "nearest_neighbours_Å": {"Ru": [2.72, 2.72, 2.72, 2.72, 2.74, 2.74, 2.77, 2.77, 2.79, 2.79, 2.79, 2.79]}, "bader_charge_e": 0.51, "largest_move_of_a_film_atom_Å": 0.09, "it_and_its_neighbours_Å": "In 0.00 0.00 -4.57; Ru -1.38 2.21 -5.37; Ru -1.38 -2.21 -5.37; Ru 1.38 -2.21 -5.37; Ru 1.38 2.21 -5.37; Ru 0.00 -2.20 -2.94; Ru 0.00 2.20 -2.94; Ru -2.77 0.00 -4.57; Ru 2.77 0.00 -4.58; Ru -1.37 0.00 -7.00; Ru 1.37 0.00 -7.00; Ru 1.39 0.00 -2.15; Ru -1.39 0.00 -2.15"}}], "run_times": ["rev-vdW-DF2 single points on a crystal at several volumes in VASP (2 atoms): 370 s on 16 vCPUs (AMD EPYC).", "RPBE single points on a crystal at several volumes in VASP (2 atoms): 45 s on 16 vCPUs (AMD EPYC).", "BEEF-vdW single points on a crystal at several volumes in VASP (2 atoms): 384 s on 16 vCPUs (AMD EPYC).", "r²SCAN+rVV10 single points on a crystal at several volumes in VASP (2 atoms): 132 s on 16 vCPUs (AMD EPYC).", "a search with the learned potential PET-MAD, 5 runs (60 atoms): 47 to 858 s each on 16 vCPUs (AMD EPYC, Intel Xeon).", "rev-vdW-DF2 relaxation of a slab in VASP, with the learned potential PET-MAD choosing the steps, 6 runs (60 atoms): 1,060 to 4,200 s each on 16 vCPUs (AMD EPYC).", "rev-vdW-DF2 single point on a slab in VASP, with Bader's charges by critic2, 5 runs (60 atoms): 674 to 1,452 s each on 16 vCPUs (AMD EPYC, Intel Xeon).", "RPBE, BEEF-vdW and r²SCAN+rVV10 single points on a slab in VASP, 5 runs (60 atoms): 2,669 to 6,318 s each on 16 vCPUs (AMD EPYC).", "rev-vdW-DF2 test for spin in VASP, 5 runs (60 atoms): 1,815 to 4,109 s each on 16 vCPUs (AMD EPYC).", "rev-vdW-DF2 relaxation of a molecule, and its single points in four functionals, in VASP, 2 runs (2 to 4 atoms): 132 to 344 s each on 16 vCPUs (AMD EPYC)."]}